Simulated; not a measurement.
{"formula": "SrGa2I6", "space_group": "R3", "property": "spin–orbit splittings at the band edges", "method": {"name": "r²SCAN with spin–orbit coupling", "program": "dft", "known_error": "In our tests on 11 semiconductors with no atom heavier than tellurium, r²SCAN's split-off energies were typically 5% under the measured ones (in Carrier and Wei, arXiv:cond-mat/0403409), while its gaps are usually too narrow, and its spin splittings have had only one test against measurement (Sakano et al., arXiv:1205.3005)."}, "notes": ["The bands, and so the gap, were made self-consistent with spin–orbit coupling, with no atom moved.", "Coordinates of k are in the reciprocal axes of the conventional cell.", "The remaining notes are on the crystal's structure and ground state.", "The gap of a halide in r²SCAN+rVV10 is typically 25 to 35% too narrow, by our tests."], "structure": {"cell": {"a": 7.452, "c": 23.269}, "sites": [["Sr", "3a", 0, 0, 0], ["Ga", "3a", 0, 0, 0.2811], ["Ga", "3a", 0, 0, 0.384], ["I", "9b", 0.003, 0.3426, 0.091], ["I", "9b", 0.0051, 0.6652, 0.9077]], "relaxed_in": "r²SCAN+rVV10", "starting_structure": "a calculated one from the Open Quantum Materials Database"}, "values": {"r²SCAN_gap_without_the_coupling_eV": 2.88, "r²SCAN_gap_with_the_coupling_eV": 2.78, "valence_top_at": "near k = (0.4, −0.39, 1.12)", "conduction_bottom_at": "near k = (0.32, 0.34, 0.48)", "valence_spin_splitting_meV": 37, "valence_spin_splitting_coefficient_α_eV_Å": 0.23, "conduction_spin_splitting_meV": 14}, "ground_state": {"method": "r²SCAN+rVV10", "program": "dft", "energy_above_hull_meV_per_atom": 0, "magnetic_order": "none"}, "notes_on_the_results": {"notes": ["Without the coupling, neither edge is a threefold level that lies clear of the other bands, so no split-off energy is given.", "Spins at the valence edge: the band's two branches lie 37 meV apart. The edge lies 0.108 Å⁻¹ from the zone-boundary point k = (0, 0.5, 1), where time reversal makes them meet, and 13 meV higher than the band there. Near that point they part by 2αk, with a linear coefficient α of 0.23 eV Å roughly along [1 3 0], 0.12 roughly along [3 1 −1], and next to nothing at right angles to both. The spins turn the opposite way to k as k goes round the point, in Dresselhaus's pattern. Their component along any one axis makes up at most 79% of their squared length, with each direction of k weighted by its splitting squared. The points that are equivalent to it, or nearly, have other axes, and over them all the share is 37%. Rashba's pattern makes up 13% of the spins' squared length, with the same weights.", "Spins at the conduction edge: the band's two branches lie 14 meV apart. The edge is a valley away from the k-points at which time reversal makes them meet, so it has no linear coefficient."]}, "run_times": {"this_property": ["r²SCAN single point, 2 runs (9 atoms): 4 s (25 k-points) and 10 s (100 k-points) on 4 vCPUs (AMD EPYC).", "r²SCAN single point with band energies, 3 runs (9 atoms, 25 k-points): from 11 s (bands at 30 k-points) to 16 s (bands at 53 k-points) on 4 vCPUs (AMD EPYC), summing to 42 s.", "r²SCAN+SOC single point with band energies (9 atoms, 25 k-points, with a search for the band edges over many further k-points): 43 s on 16 vCPUs (Intel Xeon).", "Together these used 15 vCPU-minutes."]}}